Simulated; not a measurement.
{"formula": "Ca3WO6", "space_group": "R-3", "property": "point defect", "of": {"defect": "Ni on W's site", "site": ["W", "3a", 0, 0, 0]}, "method": {"name": "DD-RSH-CAM supercell at one k-point, with the atoms held where r²SCAN left them after a search in PBEsol, and corrected for its size", "program": "VASP 6.6.1, with our DFT code for the band gap and the permittivities, and pydefect 0.10.1 for the correction", "known_error": "Only four levels of V to Ni in semiconductors were checked, which were 0.5 eV from measured ones on average and up to 1.2."}, "notes": ["Where Ni has a partly filled d or f shell, its levels are less sure, since its structures and spins come from semilocal functionals, and a hybrid too can misplace such a shell.", "Only the nearest neighbours are listed, so longer bonds may be left out.", "The remaining notes are on the crystal's structure and ground state.", "In a wide-gap oxide of Ti, V, Nb, Ta, Mo or W, the gap in r²SCAN is typically 0 to 15% below the measured edge of absorption, by our tests."], "caution": "Some of these results are doubtful; see the notes after them.", "structure": {"cell": {"a": 9.358, "c": 10.968}, "sites": [["Ca", "18f", 0.0415, 0.2697, 0.2057], ["W", "3a", 0, 0, 0], ["W", "3b", 0, 0, 0.5], ["O", "18f", 0.0261, 0.1773, 0.896], ["O", "18f", 0.0275, 0.1852, 0.4039]], "relaxed_in": "r²SCAN", "starting_structure": "a calculated one from the Alexandria database"}, "values": {"host_band_gap_eV": 6.45, "stable_charges": [1, 0, -1, -2, -3, -4], "transition_levels": [{"charges": "+1/0", "above_valence_band_eV": 2.7, "below_conduction_band_eV": 3.75}, {"charges": "0/-1", "above_valence_band_eV": 2.71, "below_conduction_band_eV": 3.74}, {"charges": "-1/-2", "above_valence_band_eV": 3.5, "below_conduction_band_eV": 2.95}, {"charges": "-2/-3", "above_valence_band_eV": 3.59, "below_conduction_band_eV": 2.86}, {"charges": "-3/-4", "above_valence_band_eV": 4.55, "below_conduction_band_eV": 1.89}]}, "ground_state": {"method": "r²SCAN", "program": "our DFT code", "energy_above_hull_meV_per_atom": 0, "magnetic_order": "none"}, "notes_on_the_results": {"notes": ["Charges from +2 to −4 were calculated, in a supercell of 80 atoms whose images lie 11.0 Å apart. There, at one mean-value k-point, away from Γ, VASP relaxed 33 defect structures with PBEsol, and then, with r²SCAN, the best at each charge that the defect held. A relaxation stops, often at its first step in the second functional, once it is predicted to gain under 4 meV more in the first or 8 meV in the second, and that gain is counted. One that runs out of steps may have up to 50 meV left. The size correction (after Kumagai and Oba) uses a static permittivity of 12.3 to 14.2 by axis. Of two sites it is on the one that is lowest at a charge of −4, by 0.60 eV in PBEsol. Its other charges were started only there, and on another site its levels may differ.", "VASP then ran DD-RSH-CAM on seven of the defect's structures and on the perfect cell, with the atoms held. Those are the states that were stable in r²SCAN or might become so, with any other spin that lay lowest in PBEsol but that neither of the two could hold, and the hybrid hasn't tested any other charge. The valence-band top is the perfect cell's highest level, moved by r²SCAN's step from its k-point to the true top, and the gap of 6.4 eV is DD-RSH-CAM's by our DFT code. These values leave out spin–orbit coupling, which narrows the ground state's gap by 0.07 eV. DD-RSH-CAM's share of exact exchange falls from 100% at short range to 27% at long range, which is the inverse of the crystal's electronic permittivity, and is half way between at 0.3 Å. Where a band edge is made of d levels whose shell isn't full, DD-RSH-CAM's gap can be far too wide: by 1 to 3 eV in the monoxides from MnO to NiO (Liu et al., 2020, J. Phys.: Condens. Matter 32, 015502). In our tests it is 0.7 eV too wide in TiO₂, whose shell is empty, and in LiCoO₂, whose cobalt has no moment, it is 6.5 eV where HSE06 gives 4.2.", "As the Fermi level rises through the gap, the defect's charge goes from +1 to 0, then −1, then −2, then −3, then −4. (+1/0) lies 2.70 eV above the valence-band top and 3.75 eV below the conduction-band bottom. (0/−1) lies 2.71 eV above the valence-band top and 3.74 eV below the conduction-band bottom. (−1/−2) lies 3.50 eV above the valence-band top and 2.95 eV below the conduction-band bottom. (−2/−3) lies 3.59 eV above the valence-band top and 2.86 eV below the conduction-band bottom. (−3/−4) lies 4.55 eV above the valence-band top and 1.89 eV below the conduction-band bottom.", "Counting from the valence-band top, the study from r²SCAN's energies, in HSE06's gap of 4.9 eV, has (+1/0) at 0.90 eV; (0/−1) unsettled at 1.26 eV; (−1/−2) at 2.18 eV; (−2/−3) at 4.25 eV; (−3/−4) at 4.74 eV. That puts (+1/0) 3.98 eV, (−1/−2) 2.69 eV, (−2/−3) 0.62 eV and (−3/−4) 0.14 eV below HSE06's conduction-band bottom. That study's energy at a charge of −1 isn't plain r²SCAN's, whose self-interaction tends to spread a carrier. The trapped hole's energy is taken from its orbital, as calculated in the same structure without that carrier.", "At a charge of −4, with two unpaired electrons and 91% of the atoms' spin on one Ni, it has 6 O at 2.10 Å, where W had 6 O at 1.93 Å. At a charge of −3, with one unpaired electron and 69% of the atoms' spin on one Ni, it has 6 O at 1.94 to 2.12 Å, where W had 6 O at 1.93 Å. At a charge of −2, it has 6 O at 1.92 Å, where W had 6 O at 1.93 Å. At a charge of −1, with one unpaired electron and 57% of the atoms' spin on one Ni and one O, it has 6 O at 1.89 Å, where W had 6 O at 1.93 Å. At a charge of 0, with two unpaired electrons and 62% of the atoms' spin on one Ni and two O, it has 6 O at 1.86 Å, where W had 6 O at 1.93 Å.", "At a charge of +1, DD-RSH-CAM leaves a force of 2.8 eV/Å, net of any in the perfect cell, on an atom, so that state might gain up to some tenths of an eV by relaxing. With self-interaction taken out, the study in r²SCAN traps a hole 2.18 eV from the valence-band top, at a charge of −1. Methods can differ by half an eV or more on such a carrier, even on one structure.", "The charges 0 and −2 are stable by 0.04 eV at most, which is within this method's error, so they may not all be stable. In the study in r²SCAN, the last hole at a charge of +1 is bound hardly more deeply, if at all, than one that traps itself in the perfect crystal, which gains 0.87 eV with its self-interaction avoided. So it may belong or pass to the host, and that charge may not be stable. In the study in r²SCAN, the last electron at a charge of −3 and −4 is bound hardly more deeply, if at all, than one that traps itself in the perfect crystal, which gains 0.63 eV with its self-interaction avoided. So it may belong or pass to the host, and those charges may not be stable."]}, "run_times": {"this_property": ["Our DFT code, r²SCAN DFPT permittivity and Born charges with their ground state (20 atoms, 54 k-points, further k-points of its own for the field's response): 12 s on 16 vCPUs (AMD EPYC).", "Our DFT code, RPA@r²SCAN dielectric matrix at one q-point with its ground state (20 atoms, 4 k-points, 1,157 empty bands, 150 eV screening cutoff): 27 s on 16 vCPUs (AMD EPYC).", "Our DFT code, DD-RSH-CAM single point (20 atoms, 3×3×3 k-mesh): 36 s on 16 vCPUs (AMD EPYC).", "Our DFT code, DD-RSH-CAM's screened stand-in single point with band energies (20 atoms, 3×3×3 k-mesh, bands at 2 k-points): 62 s on 16 vCPUs (AMD EPYC).", "Our DFT code, r²SCAN single point (20 atoms, 54 k-points): 12 s on 4 vCPUs (AMD EPYC).", "Our DFT code, HSE06 single point with band energies (20 atoms, 3×3×3 k-mesh, bands at 2 k-points): 48 s on 16 vCPUs (AMD EPYC).", "Our DFT code, r²SCAN single point with band energies (20 atoms, 81 k-points, bands at 4 k-points): 12 s on 4 vCPUs (AMD EPYC).", "Our DFT code, r²SCAN DFPT Γ-point phonons, permittivity and Born charges with their ground state (20 atoms, 54 k-points, further k-points of its own for the field's response): 42 s on 16 vCPUs (AMD EPYC).", "pydefect, finite-size charge corrections, 47 runs: 2 to 4 s each on 4 vCPUs, summing to 1.8 min.", "Its runs, timed or not, include those on the perfect crystal, and the semilocal search for the defect's structures."]}}